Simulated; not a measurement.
{"formula": "SmErCr2O8", "space_group": "F222", "property": "magnetic ground state among collinear orders", "method": {"name": "r²SCAN+U (U = 1 eV on Cr)", "program": "our DFT code", "known_error": "On oxides and halides with a U in our tests, it told rightly whether a magnet has a net moment or is an antiferromagnet in 158 of 184, missed measured ordered moments by 0.3 μB on average, and gave an order to 10 of 11 that really have none. Its competing phases and elements may have used any of our builds. Put on one zero, their energies agreed within 0.13 meV per atom in nine of ten, but about one magnetic run in fifty ended in another state."}, "notes": ["The moments are spins alone, and a site's is that within a sphere whose radius is about 0.4 of its atom's shortest bond.", "A label such as Cr1 counts that element's sites, in the structure's order.", "Sm and Er are calculated as trivalent, with their 4f electrons held in the core, so those moments and levels are left out. Their PAW files are pslibrary's, regenerated with an added f projector that was set by agreement with VASP.", "Sm's empty 4f level may really lie below the conduction band, and narrow the gap.", "With a U, an order of the d orbitals can distort a crystal far more than it really does."], "caution": "Some of these results are doubtful; see the notes after them.", "values": {"magnetic_order_without_4f_moments": "ferromagnetic", "kind_of_order_is_decided_in_this_method": true, "net_moment_without_4f_moments_μB_per_formula_unit": 2.0, "magnetisation_without_4f_moments_T": 0.15, "site_moments_without_4f_moments_μB": {"Cr1": 0.81, "Cr2": 0.79}, "list_of_orders": [{"order": "parallel spins", "energy_meV_per_magnetic_atom": 0}, {"order": "spins opposed in 1/4 of the Cr1–Cr2 pairs at 3.90 Å, half of the Cr1–Cr1 pairs at 5.93 Å and half at 5.97 Å", "energy_meV_per_magnetic_atom": 4.8}, {"order": "spins opposed in half of the Cr1–Cr2 pairs at 3.90 Å, all of the Cr1–Cr1 pairs at 5.93 Å and none at 5.97 Å", "energy_meV_per_magnetic_atom": 7.5}, {"order": "spins opposed in all of the Cr1–Cr2 pairs at 3.90 Å, none of the Cr1–Cr1 pairs at 5.93 Å and none at 5.97 Å", "energy_meV_per_magnetic_atom": 14.8}]}, "structure": {"cell": {"a": 6.259, "b": 10.072, "c": 10.156}, "sites": [["Sm", "4a", 0, 0, 0], ["Er", "4c", 0.25, 0.25, 0.25], ["Cr", "4b", 0, 0, 0.5], ["Cr", "4d", 0.25, 0.25, 0.75], ["O", "16k", 0.0732, 0.1574, 0.8362], ["O", "16k", 0.1697, 0.0909, 0.4056]], "relaxed_in": "r²SCAN+U (U = 1 eV on Cr)", "starting_structure": "a calculated one from the Alexandria database"}, "ground_state": {"method": "r²SCAN+U", "program": "our DFT code", "energy_above_hull_meV_per_atom": 7}, "notes_on_the_results": {"notes": ["By their coarse meshes of k-points, the list's energies can be several meV off.", "The crystal's structure is within 0.1 Å of space group I-4m2.", "The crystal's relaxation began in space group I-4m2 with 12 atoms in the primitive cell, and didn't keep that symmetry.", "This is the lowest state found from 13 collinear starts. The list's distances and energies, per Cr, are from rougher runs with fewer k-points, on the structure relaxed from parallel spins. With the two compared states relaxed and with the full k-points, the best other state lies 4.7 meV per Cr higher. The list leaves out further states, from +7.8 up.", "The electrons with a U may settle in several states, and this is the lowest that a search found in this cell. The orbitals with a U have less symmetry than the starting structure, and the atoms were free to follow. A run that starts from free atoms' orbitals, with high parallel spins, ends instead in a metal. That lies 6 meV per atom above the lowest state that a search of the orbitals finds, with both on a starting guess that a learned potential had relaxed and DFT hadn't.", "In our tests on oxides of tetravalent or pentavalent Cr, so narrow a gap in r²SCAN with a U was typically a quarter of HSE06's. So it may be several times too narrow, though the only one that we could set against measurement was too wide."]}}